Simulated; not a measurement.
{"title": "Si₂Cl₆(g) → SiCl₃* + SiCl₃*, at the two atoms of one dimer (bare Si and bare Si) on otherwise Cl-covered Si(001)-2×1", "sort": "dissociative adsorption", "process": "epitaxy on Si from the vapour, or its doping, pretreatment or contamination", "equation": "Si₂Cl₆(g) → SiCl₃* + SiCl₃*", "surface": "Cl-covered Si(001)-2×1: rows of dimers, eight to a cell. Each dangling bond bears Cl, except at the reacting site. The site is the two atoms of one dimer (Si and Si), which are bare. What it costs to uncover a site isn't counted. In the equation, * marks a group on the surface.", "molecules": ["hexachlorodisilane"], "series": [{"series": "dissociative adsorption, as the reaction changes (crystal: Si; face: (001)-2×1; cover of the other sites: Cl; at the two atoms of one dimer (bare Si and bare Si))", "what_changes": "the reaction", "here": "Si₂Cl₆(g) → SiCl₃* + SiCl₃*"}, {"series": "dissociative adsorption, as the cover of the other sites changes (reaction: Si₂Cl₆(g) → SiCl₃* + SiCl₃*; crystal: Si; face: (001)-2×1; at the two atoms of one dimer (bare Si and bare Si))", "what_changes": "the cover of the other sites", "here": "Cl"}], "method": {"slab": "The slab has 7 atomic layers, and was built at the bulk's r²SCAN+rVV10 lattice constants. Its lowest two layers are held, as is the underside's ending of H. The top's reconstruction and cover were chosen, and weren't tested against others. For this record DFT relaxed all but the 64 held atoms of the slab's 158 (Si₁₁₂H₃₂Cl₁₄), in a periodic cell of 15.37 by 15.37 Å at 90° (2.36 nm²) that is 30 Å high. Any DFT that went into making the slab beforehand, as for its lattice constants, was done in our DFT code, another plane-wave PAW code.", "dft": "Plane-wave PAW DFT in VASP 6.6.1, with a cutoff of 500 eV, the single k-point (0.25, 0.25), Gaussian smearing of 0.02 eV and a dipole correction. Each gas is one molecule in a box, at the same cutoff. The PAW datasets are VASP's Cl_h, H_GW and Si, whose projectors are applied in real space on slabs. Structures were converged on r²SCAN+rVV10's own forces, to 0.03 eV/Å unless a doubt says otherwise, by our optimiser, in which a learned potential only chooses the next point. Each energy is then a single point from a fresh start, with its total moment held at a whole number. Where a closed shell on a slab had orbitals that polarise easily, or a narrow gap, a start with opposed moments was tried too, and a triplet if that won, if the gap was narrow or, in r²SCAN+rVV10, if one atom had filled and empty levels close together. A molecule with a small gap was tried at other total moments. Other methods began from r²SCAN+rVV10's moments, and on a slab kept an open shell's total. The lowest state is given, and that search can miss a lower one. The values in HSE06-D3(BJ), rev-vdW-DF2 and RPBE are such single points on r²SCAN+rVV10's structures, and not those methods' own minima or saddles. RPBE has no dispersion term, so can put a state that dispersion binds, as it does a large adsorbed molecule, far too high. Short launches in RPBE start each run, seed its spins, and print the charges of r²SCAN+rVV10's orbitals, which they then hold still. Their energies and forces, of which VASP can warn, aren't used.", "search": "Paths were searched with the potential PET-MAD (PET-MAD-S 1.6, learned from r²SCAN without spin), with D3(BJ) added. From 2 choices of reacting atoms it relaxed 342 poses with the bonds half made, tried to climb from 24 of them to saddles, and drove the bonds from 78 other starts, and found 3 paths, repeats included. 2 of the lowest paths were then tried in DFT. The record gives one that runs downhill from the gas if there is one, and otherwise the lowest, preferring those without side reactions. Each saddle has a negative curvature in DFT, and was followed down on both sides. A lower path, or another reaction altogether, may exist. Any barrier between the gas and the path's start wasn't searched for in DFT.", "clusters": "A value “on a cluster” is the slab's in HSE06-D3(BJ), plus the named method's less HSE06-D3(BJ)'s on H12Cl6Si11, which is cut from each structure around the reacting atoms, with H on its 12 cut bonds. A gas is its own cluster. Those runs are PySCF's, all-electron and scalar-relativistic (X2C), with density fitting and no counterpoise correction. The functionals are in x2c-TZVPPall with added diffuse functions, and the VV10 and rVV10 terms are evaluated on densities that were converged without them. Whatever the cluster leaves out, such as most of a molecule's binding by dispersion, stays the hybrid's. As a test of the cut, the change from r²SCAN+rVV10 to HSE06-D3(BJ) in the barrier differs by 0.02 eV between cluster and slab, or 1% of that value. In six other cases, ωB97M-V's values on a cluster lay a mean 0.07 eV (6%) from its values on the whole slab in our DFT code, mostly binding more, and 0.19 eV (25%) for one adsorption.", "zero_point_terms": "They are harmonic, from the vibrations of 14 atoms at and around the reacting bonds, with all the others held. Each is for r²SCAN+rVV10's own states, and needn't suit a method whose value is between others. DFT's are from central differences of 0.03 Å, which soften the turning of an X–H, so that a free H₂'s or HF's reads up to about 200i cm⁻¹. "}, "known_errors": ["This sort of step missed our check against measurements. Against 3 measured activation energies of hydrides' and HCl's sticking on Si(001) and Ge(001), with zero-point terms added and the lowest of our mechanisms for each, r²SCAN+rVV10 was off by 0.33 eV on average (98% of their mean size), and too low in each. On the same structures the error was 0.26 eV (77%) in HSE06-D3(BJ), 0.21 eV (62%) in rev-vdW-DF2, 0.19 eV (57%) in RPBE. An apparent activation energy of sticking is only a rough measure of the saddle's energy from the gas. These checks, and any counts of repeated searches, are from calculations in our DFT code, another code. On our DFT code's structures for 81 cases, VASP's barriers and energies differed from that code's by a mean 0.016 eV in r²SCAN+rVV10 (1.4% of their mean size), by 0.009 eV or less in HSE06-D3(BJ) and RPBE (under 1%), and by 0.031 eV in rev-vdW-DF2 (3%). In the 38 quickest of 64 cases that were repeated whole, r²SCAN+rVV10's values differed by a median 0.013 eV (1%). But three of those searches ended with another path or site, and had values up to fourfold, or 1.5 eV, apart.", "In 94 random steps of this kind, a second search with two to four times the tries found a path more than 0.1 eV lower, or one with no barrier, in 6, where barriers averaged 1.0 eV. Six slower ones hadn't ended, and neither search can find a mechanism that wasn't among its routes.", "In our DFT code, a finer k-mesh moved barriers and reaction energies by under 0.01 eV on average (under 1%), and by 0.17 eV at most.", "Energies are electronic ones, extrapolated to no smearing, with no zero-point, thermal or entropy terms and no spin–orbit coupling. They hold for this slab and coverage, and the slab's size wasn't varied for this case."], "doubts": ["Some of these results are doubtful; see the notes after them."], "reacting_bonds": {"site_and_mechanism": "SiCl₃ goes to a surface Si atom and SiCl₃ to the other", "bonds_to_form": ["Si159–Si11", "Si160–Si12"], "bonds_to_break": ["Si159–Si160"]}, "outcome": "One saddle was found on the path.", "values": [{"quantity": "barrier", "definition": "The energy of the saddle less that of the adsorbed complex. The path itself starts 0.70 eV above the latter, and no barrier between those two was calculated.", "eV": {"r²SCAN+rVV10": 1.67, "HSE06-D3(BJ)": 1.6, "rev-vdW-DF2": 1.53, "RPBE": 2.97, "ωB97M-V on a cluster": 1.77}, "agreement": "The slab's 3 methods with dispersion span 0.14 eV, or 8% of r²SCAN+rVV10's value.", "zero_point_term_to_add_eV": {"r²SCAN+rVV10": -0.01}}, {"quantity": "saddle's energy from the gas", "definition": "The energy of the saddle less that of the reactants apart. It's negative where the saddle lies below the gas's level.", "eV": {"r²SCAN+rVV10": 1.05, "HSE06-D3(BJ)": 0.82, "rev-vdW-DF2": 0.86, "RPBE": 3.41, "ωB97M-V on a cluster": 1.01}, "agreement": "The slab's 3 methods with dispersion agree on the sign, and span 0.23 eV, or 22% of r²SCAN+rVV10's value. RPBE, without dispersion, has the same sign as r²SCAN+rVV10.", "zero_point_term_to_add_eV": {"r²SCAN+rVV10": 0.0}}, {"quantity": "reverse barrier", "definition": "The energy of the saddle less that of the path's end.", "eV": {"r²SCAN+rVV10": 3.13, "HSE06-D3(BJ)": 3.16, "rev-vdW-DF2": 2.78, "RPBE": 2.77, "ωB97M-V on a cluster": 3.25}, "agreement": "The slab's 3 methods with dispersion span 0.38 eV, or 12% of r²SCAN+rVV10's value.", "zero_point_term_to_add_eV": {"r²SCAN+rVV10": -0.05}}, {"quantity": "largest rise", "definition": "Each method's own largest rise from one state to a later one, between the reactants and the products, among the states that it calculated. In r²SCAN+rVV10 it's from the adsorbed complex to the saddle.", "eV": {"r²SCAN+rVV10": 1.67, "HSE06-D3(BJ)": 1.6, "rev-vdW-DF2": 1.53, "RPBE": 3.41, "ωB97M-V on a cluster": 1.77}, "agreement": "The slab's 3 methods with dispersion span 0.14 eV, or 8% of r²SCAN+rVV10's value.", "zero_point_term_to_add_eV": {"r²SCAN+rVV10": -0.01}}, {"quantity": "adsorption energy", "definition": "The energy of the adsorbed complex less that of the reactants apart. It's negative where the gas binds, before it reacts. Only places near the reacting sites were searched.", "eV": {"r²SCAN+rVV10": -0.62, "HSE06-D3(BJ)": -0.78, "rev-vdW-DF2": -0.67, "RPBE": 0.44, "ωB97M-V on a cluster": -0.76}, "agreement": "The slab's 3 methods with dispersion agree on the sign, and span 0.16 eV, or 26% of r²SCAN+rVV10's value. RPBE, without dispersion, has the opposite sign to r²SCAN+rVV10.", "zero_point_term_to_add_eV": {"r²SCAN+rVV10": 0.01}}, {"quantity": "reaction energy", "definition": "The energy of the path's end less that of the reactants apart. It's negative where the step releases energy. The product is the minimum in which this path ends, and may not be the lowest.", "eV": {"r²SCAN+rVV10": -2.08, "HSE06-D3(BJ)": -2.34, "rev-vdW-DF2": -1.92, "RPBE": 0.64, "ωB97M-V on a cluster": -2.25}, "agreement": "The slab's 3 methods with dispersion agree on the sign, and span 0.42 eV, or 20% of r²SCAN+rVV10's value. RPBE, without dispersion, has the opposite sign to r²SCAN+rVV10.", "zero_point_term_to_add_eV": {"r²SCAN+rVV10": 0.06}}], "rate_constants": {"about": "log₁₀ of rates in s⁻¹ over one saddle at one site, by harmonic transition-state theory. Each takes its method's energies, and r²SCAN+rVV10's quantum vibrations of the atoms that the zero-point terms cover, with those under 50 cm⁻¹ raised to that. The spread is that of the methods with dispersion. It isn't the whole error, since tunnelling, other paths, anharmonic motion and the other atoms' entropy are left out. None is given where a barrier is too low for the theory, or from a molecule that the method binds by under 3kT. They haven't been checked against measurements, and aren't rates of growth or etching.", "tables": [{"of": "From the gas over the saddle. It's for a free site and an ideal gas at 1 Torr, and holds while adsorbed molecules mostly desorb again. None is given where they would mostly fill the site.", "rates": [{"celsius": 400, "log10_per_second": {"r²SCAN+rVV10": -9.0, "HSE06-D3(BJ)": -7.3, "rev-vdW-DF2": -7.6, "RPBE": -26.7, "ωB97M-V on a cluster": -8.7}, "spread_in_decades": 1.7}, {"celsius": 600, "log10_per_second": {"r²SCAN+rVV10": -7.0, "HSE06-D3(BJ)": -5.7, "rev-vdW-DF2": -5.9, "RPBE": -20.6, "ωB97M-V on a cluster": -6.8}, "spread_in_decades": 1.3}, {"celsius": 800, "log10_per_second": {"r²SCAN+rVV10": -5.7, "HSE06-D3(BJ)": -4.6, "rev-vdW-DF2": -4.8, "RPBE": -16.8, "ωB97M-V on a cluster": -5.5}, "spread_in_decades": 1.1}, {"celsius": 1000, "log10_per_second": {"r²SCAN+rVV10": -4.8, "HSE06-D3(BJ)": -3.9, "rev-vdW-DF2": -4.0, "RPBE": -14.1, "ωB97M-V on a cluster": -4.6}, "spread_in_decades": 0.9}]}, {"of": "From the adsorbed complex over the saddle. The molecule can desorb instead, so this doesn't rank gases by how readily they react.", "rates": [{"celsius": 400, "log10_per_second": {"r²SCAN+rVV10": -1.0, "HSE06-D3(BJ)": -0.5, "rev-vdW-DF2": 0.0, "RPBE": null, "ωB97M-V on a cluster": -1.8}, "spread_in_decades": 1.8}, {"celsius": 600, "log10_per_second": {"r²SCAN+rVV10": 1.8, "HSE06-D3(BJ)": 2.2, "rev-vdW-DF2": 2.6, "RPBE": null, "ωB97M-V on a cluster": 1.2}, "spread_in_decades": 1.4}, {"celsius": 800, "log10_per_second": {"r²SCAN+rVV10": 3.6, "HSE06-D3(BJ)": 3.9, "rev-vdW-DF2": 4.2, "RPBE": null, "ωB97M-V on a cluster": 3.1}, "spread_in_decades": 1.1}, {"celsius": 1000, "log10_per_second": {"r²SCAN+rVV10": 4.8, "HSE06-D3(BJ)": 5.1, "rev-vdW-DF2": 5.4, "RPBE": null, "ωB97M-V on a cluster": 4.4}, "spread_in_decades": 1.0}]}, {"of": "Backwards from the path's end over the saddle.", "rates": [{"celsius": 400, "log10_per_second": {"r²SCAN+rVV10": -10.0, "HSE06-D3(BJ)": -10.2, "rev-vdW-DF2": -7.3, "RPBE": -7.3, "ωB97M-V on a cluster": -10.9}, "spread_in_decades": 3.6}, {"celsius": 600, "log10_per_second": {"r²SCAN+rVV10": -4.6, "HSE06-D3(BJ)": -4.8, "rev-vdW-DF2": -2.6, "RPBE": -2.5, "ωB97M-V on a cluster": -5.3}, "spread_in_decades": 2.7}, {"celsius": 800, "log10_per_second": {"r²SCAN+rVV10": -1.3, "HSE06-D3(BJ)": -1.4, "rev-vdW-DF2": 0.4, "RPBE": 0.4, "ωB97M-V on a cluster": -1.8}, "spread_in_decades": 2.2}, {"celsius": 1000, "log10_per_second": {"r²SCAN+rVV10": 1.0, "HSE06-D3(BJ)": 0.9, "rev-vdW-DF2": 2.4, "RPBE": 2.5, "ωB97M-V on a cluster": 0.5}, "spread_in_decades": 1.9}]}]}, "notes": ["HSE06-D3(BJ)'s exact exchange is on VASP's coarser grid (PRECFOCK = Fast). "], "states": {"about": "All of these are r²SCAN+rVV10's, unless a key names another method. An atom's number is its place in the cell, and a bonded neighbour is any atom within about 1.3 times the sum of the covalent radii, which at a saddle can be a mere contact. Energies count from the surface before the step, with any arriving gas far away. An imaginary wavenumber is from DFT's curvature along a direction that the optimiser's model gave, so its size is roughly a lower limit. A slab's gap and edges are those of the whole thin slab at its k-points, surface states and underside included, so they aren't the material's own. Those points omit Γ, so they can overstate even the slab's gap, and serve only to compare states. Where a molecule has no bound empty level, its LUMO is a state of its box. The dipole is the whole cell's, and is positive where its positive end is on top. Bader's charges are left out where their basins were doubtful, and on a slab with covalent bonds between like atoms, where their signs can mislead. Hirshfeld's are on another scale, and are usually several times smaller. ", "in_order": [{"state": "the surface before the step", "is": "a minimum", "bonded_neighbours_Å": {"Si11": "Si12 2.30, Si27 2.38, Si23 2.38", "Si12": "Si11 2.30, Si28 2.33, Si24 2.33"}, "hirshfeld_charges_e": {"Si11": -0.05, "Si12": 0.11}, "gap_eV": {"r²SCAN+rVV10": 1.16, "HSE06-D3(BJ)": 1.56}, "band_edges_from_the_vacuum_eV": {"r²SCAN+rVV10": {"highest_filled": -6.07, "lowest_empty": -4.9}, "HSE06-D3(BJ)": {"highest_filled": -6.32, "lowest_empty": -4.76}}, "dipole_e_Å": -1.1}, {"state": "the arriving gas", "is": "a molecule of Si₂Cl₆", "lengths_Å": {"Si159–Si160": 2.33}, "bonded_neighbours_Å": {"Si159": "Cl165 2.03, Cl164 2.03, Cl166 2.03, Si160 2.33", "Si160": "Cl161 2.03, Cl162 2.03, Cl163 2.03, Si159 2.33"}, "hirshfeld_charges_e": {"Si159": 0.26, "Si160": 0.26}, "homo_lumo_gap_eV": {"r²SCAN+rVV10": 6.09, "HSE06-D3(BJ)": 6.82}}, {"state": "the adsorbed complex", "is": "a minimum off the path, the lowest that was found with the gas whole, which may lie at another site", "energy_eV": -0.62, "lengths_Å": {"Si159–Si160": 2.33, "Cl162–Si11": 2.7, "Cl162–Si23": 3.64}, "bonded_neighbours_Å": {"Si11": "Si27 2.34, Si23 2.35, Si12 2.35, Cl162 2.70", "Si23": "Si11 2.35, Si7 2.35, Si39 2.36, Si38 2.37", "Si159": "Cl166 2.02, Cl165 2.03, Cl164 2.03, Si160 2.33", "Si160": "Cl161 2.02, Cl163 2.02, Cl162 2.09, Si159 2.33", "Cl162": "Si160 2.09, Si11 2.70"}, "hirshfeld_charges_e": {"Si11": 0.09, "Si23": -0.02, "Si159": 0.26, "Si160": 0.26, "Cl162": -0.01}, "gap_eV": {"r²SCAN+rVV10": 1.37, "HSE06-D3(BJ)": 1.77}, "dipole_e_Å": -0.71, "other_bonds_since_the_reactants": "Si11–Cl162 formed"}, {"state": "the path's start", "is": "a minimum", "energy_eV": 0.08, "lengths_Å": {"Si159–Si11": 2.39, "Si160–Si12": 3.84, "Si159–Si160": 2.38}, "other_bonds_since_the_reactants": "Si12–Cl162 formed"}, {"state": "the saddle", "is": "a saddle", "energy_eV": 1.05, "lengths_Å": {"Si159–Si11": 2.37, "Si160–Si12": 3.25, "Si159–Si160": 2.5}, "angles_deg": {"Si160–Si159–Si11": 121, "Si159–Si160–Si12": 62}, "bonded_neighbours_Å": {"Si11": "Si159 2.37, Si27 2.37, Si12 2.37, Si23 2.38", "Si12": "Si28 2.32, Si24 2.33, Si11 2.37", "Si159": "Cl165 2.07, Cl164 2.16, Cl166 2.21, Si11 2.37, Si160 2.50", "Si160": "Cl163 2.04, Cl161 2.04, Cl162 2.07, Si159 2.50"}, "hirshfeld_charges_e": {"Si11": 0.01, "Si12": 0.11, "Si159": 0.16, "Si160": 0.23}, "gap_eV": {"r²SCAN+rVV10": 0.98, "HSE06-D3(BJ)": 1.43}, "dipole_e_Å": -1.43}, {"state": "the path's end", "is": "a minimum", "energy_eV": -2.08, "lengths_Å": {"Si159–Si11": 2.35, "Si160–Si12": 2.35, "Si159–Si160": 4.28}, "bonded_neighbours_Å": {"Si11": "Si159 2.35, Si27 2.37, Si23 2.37, Si12 2.41", "Si12": "Si160 2.35, Si24 2.37, Si28 2.37, Si11 2.41", "Si159": "Cl166 2.03, Cl164 2.04, Cl165 2.05, Si11 2.35", "Si160": "Cl163 2.03, Cl161 2.04, Cl162 2.05, Si12 2.35"}, "hirshfeld_charges_e": {"Si11": 0.0, "Si12": 0.0, "Si159": 0.25, "Si160": 0.25}, "gap_eV": {"r²SCAN+rVV10": 1.85, "HSE06-D3(BJ)": 2.3}, "dipole_e_Å": -1.06}]}, "structures": {"about": "Positions in Å of the reacting groups and the atoms that hold them, with the vacuum along +z. The slab is periodic in its plane, so two bonded atoms may be printed a cell apart. The minima and saddles are r²SCAN+rVV10's.", "the path's start": "Si11 8.40 7.68 15.17; Si12 10.79 7.69 14.82; Si23 7.79 5.78 13.86; Si24 11.41 5.70 13.76; Si27 7.79 9.60 13.86; Si28 11.41 9.67 13.76; Si159 8.65 7.68 17.55; Si160 10.75 7.69 18.67; Cl161 11.51 6.07 19.63; Cl162 11.99 7.68 16.74; Cl163 11.52 9.30 19.63; Cl164 9.03 9.85 17.44; Cl165 7.03 7.69 18.79; Cl166 9.00 5.51 17.46", "the saddle": "Si11 8.34 7.70 15.09; Si12 10.68 7.69 14.71; Si23 7.78 5.75 13.84; Si24 11.43 5.67 13.82; Si27 7.78 9.63 13.84; Si28 11.47 9.70 13.86; Si159 9.12 7.70 17.33; Si160 11.57 7.57 17.83; Cl161 11.44 6.82 19.73; Cl162 12.84 6.32 16.79; Cl163 12.67 9.28 17.97; Cl164 9.34 9.85 17.48; Cl165 7.81 7.58 18.92; Cl166 9.41 5.51 17.28", "the path's end": "Si11 8.40 7.69 15.05; Si12 10.81 7.69 15.04; Si23 7.77 5.77 13.81; Si24 11.41 5.75 13.82; Si27 7.80 9.63 13.83; Si28 11.45 9.61 13.81; Si159 7.52 8.15 17.18; Si160 11.70 7.22 17.17; Cl161 10.33 6.17 18.25; Cl162 13.26 5.95 16.79; Cl163 12.43 8.73 18.31; Cl164 8.90 9.23 18.23; Cl165 5.96 9.41 16.81; Cl166 6.82 6.66 18.35"}, "notes_on_the_results": {"doubts": ["The path's start lies 0.70 eV above the adsorbed complex. No path up to it was converged, so a higher saddle may lie there. Or a much easier way may start from that complex.", "Another proposed path, which might be lower, came to nothing in DFT. It reacted in another way first."]}, "run_times": ["relaxations with the learned potential PET-MAD and D3(BJ) (158 atoms): 81 s on 8 vCPUs (AMD EPYC).", "search for the step's paths with the learned potential PET-MAD and D3(BJ), 2 runs (166 atoms): 7,610 to 17,655 s each on 16 vCPUs (AMD EPYC, Intel Xeon).", "search for the lowest product with the learned potential PET-MAD and D3(BJ) (166 atoms): 857 s on 16 vCPUs (AMD EPYC).", "single points of a molecule or a capped cluster in HSE06-D3(BJ), ωB97M-V, r²SCAN+rVV10, in a triple-zeta basis, in PySCF, 2 runs (8 to 21 atoms): 85 to 267 s each on 8 vCPUs (AMD EPYC).", "single points of a molecule or a capped cluster in HSE06-D3(BJ), ωB97M-V, r²SCAN+rVV10, in a triple-zeta basis, in PySCF, 3 runs (29 atoms): 421 to 434 s each on 32 vCPUs (AMD EPYC, Intel Xeon)."]}